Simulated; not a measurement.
{"formula": "Sr6La3Cu3Ti3O20", "space_group": "Cm", "property": "relaxed structure and formation energy", "method": {"name": "r²SCAN", "program": "dft", "known_error": "On oxides and halides in our tests, it missed measured formation enthalpies by 0.07 eV per atom and volumes by 1% on average. Its competing phases and elements may have used any of our builds. Put on one zero, their energies agreed within 0.13 meV per atom in nine of ten, but about one magnetic run in fifty ended in another state."}, "notes": ["The hull is built from a list of measured and predicted phases of these elements, in the same method. Most of those were relaxed by a learned potential and then loosely by DFT, which in a few left the potential's cell as it was.", "In our tests the cohesive energies of 22 transition metals missed by 0.4 eV per atom on average, and a compound carries its elements' errors in proportion.", "A label such as Sr1 counts that element's sites, in the structure's order.", "Our list of phases has no other structure of this formula, so none was compared.", "The relaxed crystal is itself among the listed phases, one from the Materials Project.", "Its gap is called direct or indirect in the zone of the magnetic cell, which is twice as large as the crystal's primitive cell and folds its bands.", "r²SCAN can choose the wrong magnetic order, or give one to a crystal that really has none."], "caution": "Some of these results are doubtful; see the notes after them.", "structure": {"cell": {"a": 20.599, "b": 3.882, "c": 11.622, "beta": 100.82}, "sites": [["Sr", "2a", 0, 0, 0], ["Sr", "2a", 0.0018, 0, 0.3234], ["Sr", "2a", 0.0059, 0, 0.6683], ["Sr", "2a", 0.1835, 0, 0.4046], ["Sr", "2a", 0.187, 0, 0.7069], ["Sr", "2a", 0.8221, 0, 0.9427], ["La", "2a", 0.1877, 0, 0.0626], ["La", "2a", 0.8244, 0, 0.5928], ["La", "2a", 0.8257, 0, 0.2778], ["Cu", "2a", 0.4062, 0, 0.1335], ["Cu", "2a", 0.4147, 0, 0.4674], ["Cu", "2a", 0.5953, 0, 0.5277], ["Ti", "2a", 0.4073, 0, 0.7986], ["Ti", "2a", 0.5979, 0, 0.2001], ["Ti", "2a", 0.6019, 0, 0.8592], ["O", "2a", 0.0867, 0, 0.5253], ["O", "2a", 0.104, 0, 0.1952], ["O", "2a", 0.1039, 0, 0.8676], ["O", "2a", 0.3029, 0, 0.4277], ["O", "2a", 0.3046, 0, 0.1129], ["O", "2a", 0.3118, 0, 0.7448], ["O", "2a", 0.4021, 0, 0.9582], ["O", "2a", 0.4121, 0, 0.3053], ["O", "2a", 0.4176, 0, 0.6316], ["O", "2a", 0.5056, 0, 0.1572], ["O", "2a", 0.5058, 0, 0.8394], ["O", "2a", 0.5956, 0, 0.3608], ["O", "2a", 0.5973, 0, 0.696], ["O", "2a", 0.6045, 0, 0.0322], ["O", "2a", 0.7005, 0, 0.905], ["O", "2a", 0.703, 0, 0.2215], ["O", "2a", 0.713, 0, 0.5668], ["O", "2a", 0.9047, 0, 0.1359], ["O", "2a", 0.9077, 0, 0.7946], ["O", "2a", 0.9173, 0, 0.4664]], "relaxed_in": "r²SCAN", "before_relaxation": {"source": "a calculated one from the Materials Project", "space_group": "P1", "cell": {"a": 3.921, "b": 10.542, "c": 11.719, "alpha": 100.59, "beta": 90, "gamma": 100.51}, "sites": [["Sr", "1a", 0, 0, 0], ["Sr", "1a", 0.0023, 0.0054, 0.6679], ["Sr", "1a", 0.1999, 0.3655, 0.7207], ["Sr", "1a", 0.7897, 0.6309, 0.9579], ["Sr", "1a", 0.8022, 0.6391, 0.2626], ["Sr", "1a", 0.995, 0.0078, 0.3421], ["La", "1a", 0.1913, 0.3559, 0.0742], ["La", "1a", 0.2094, 0.3586, 0.3947], ["La", "1a", 0.8041, 0.6357, 0.6029], ["Cu", "1a", 0.3866, 0.8139, 0.1376], ["Cu", "1a", 0.6093, 0.1894, 0.2021], ["Cu", "1a", 0.6111, 0.1973, 0.5344], ["Ti", "1a", 0.3876, 0.8046, 0.8106], ["Ti", "1a", 0.4006, 0.8154, 0.4655], ["Ti", "1a", 0.6088, 0.1966, 0.8664], ["O", "1a", 0.0965, 0.1859, 0.8768], ["O", "1a", 0.1018, 0.1807, 0.2027], ["O", "1a", 0.1115, 0.1983, 0.5318], ["O", "1a", 0.2799, 0.5779, 0.0995], ["O", "1a", 0.3156, 0.5964, 0.4413], ["O", "1a", 0.3219, 0.6084, 0.7667], ["O", "1a", 0.387, 0.8121, 0.9726], ["O", "1a", 0.3888, 0.798, 0.6307], ["O", "1a", 0.3933, 0.8197, 0.3025], ["O", "1a", 0.4972, 0.9941, 0.83], ["O", "1a", 0.5042, 0.9961, 0.5064], ["O", "1a", 0.6001, 0.1772, 0.0372], ["O", "1a", 0.6149, 0.201, 0.7091], ["O", "1a", 0.6195, 0.1944, 0.3636], ["O", "1a", 0.6679, 0.4007, 0.2338], ["O", "1a", 0.673, 0.3834, 0.9167], ["O", "1a", 0.6976, 0.4043, 0.5597], ["O", "1a", 0.8916, 0.8247, 0.1385], ["O", "1a", 0.8929, 0.7926, 0.468], ["O", "1a", 0.8967, 0.8002, 0.7905]]}}, "values": {"formation_energy_eV_per_atom": -2.94, "energy_above_hull_meV_per_atom": 15, "cohesive_energy_eV_per_atom": 5.94, "band_gap_eV": 0.35, "gap_is_direct": false, "least_direct_gap_eV": 0.49, "density_g_per_cm3": 5.81, "volume_Å3_per_atom": 13.04, "magnetic_order": "antiferromagnetic", "kind_of_order_is_decided_in_this_method": true, "net_moment_μB_per_formula_unit": 0.0, "dimensions_of_bonding": 3, "is_polar": true, "nearest_neighbours_Å": {"Cu–O": 1.87, "Ti–O": 1.87, "La–O": 2.26, "Sr–O": 2.42}, "neighbours": {"Sr1": "12 O at 2.65 to 2.87 Å [SrO₁₂ cuboctahedron]", "Sr2 and Sr3": "10 O at 2.56 to 2.80 Å", "Sr4 and Sr6": "9 O at 2.42 to 2.99 Å", "Sr5": "9 O at 2.53 to 2.98 Å", "La1": "9 O at 2.37 to 2.71 Å", "La2": "9 O (1 at 2.26 and 8 at 2.62 to 2.71 Å)", "La3": "9 O at 2.49 to 2.71 Å", "Cu1": "6 O at 1.94 to 2.06 Å [CuO₆ octahedron]", "Cu2": "5 O (4 at 1.87 to 1.94 and 1 at 2.26 Å) [CuO₅ square pyramid]", "Cu3": "5 O (1 at 1.94, 3 at 1.95 and 1 at 2.38 Å) [CuO₅ square pyramid]", "Ti1, Ti2 and Ti3": "6 O at 1.87 to 2.13 Å [TiO₆ octahedron, uneven bonds, angles 82 to 97°]", "O1": "2 Cu at 1.95 Å (170° apart) and 4 Sr at 2.56 to 2.66 Å", "O2, O3 and O19": "2 Ti at 1.94 to 1.95 Å (171 to 177° apart), 1 La at 2.52 to 2.63 Å and 3 Sr at 2.67 to 2.86 Å", "O4": "1 Cu at 2.26 Å, 1 Sr at 2.42 Å and 4 La at 2.71 Å", "O5": "1 Cu at 2.06 Å, 3 La (1 at 2.37 and 2 at 2.70 Å) and 2 Sr at 2.84 Å", "O6 and O15": "1 Ti at 1.95 to 2.00 Å, 3 Sr (1 at 2.46 to 2.53 and 2 at 2.98 to 2.99 Å) and 2 La at 2.67 to 2.71 Å", "O7, O10, O12 and O13": "1 Ti at 1.87 to 1.88 Å, 1 Cu at 1.94 to 2.02 Å (Ti–O–Cu 173 to 179°) and 4 Sr at 2.53 to 2.78 Å", "O8 and O20": "2 Cu at 1.87 to 1.98 Å (177 to 178° apart), 2 La at 2.61 to 2.62 Å and 2 Sr at 2.62 to 2.69 Å", "O9": "1 Cu at 1.90 Å, 1 Ti at 1.99 Å (Cu–O–Ti 172°), 2 Sr at 2.64 Å and 2 La at 2.71 Å", "O11": "2 Ti at 1.95 and 1.99 Å (173° apart) and 4 Sr (2 at 2.71 and 2 at 2.78 Å)", "O14": "2 Ti at 1.98 and 2.00 Å (175° apart), 2 La at 2.57 Å and 2 Sr at 2.87 Å", "O16": "1 Ti at 2.13 Å, 3 La (1 at 2.49 and 2 at 2.66 Å) and 2 Sr at 2.96 Å", "O17": "1 La at 2.26 Å, 1 Cu at 2.38 Å and 4 Sr (2 at 2.65 and 2 at 2.69 Å)", "O18": "2 Cu at 1.94 Å (177° apart), 1 La at 2.53 Å and 3 Sr (1 at 2.55, 1 at 2.67 and 1 at 2.74 Å)"}, "shortest_distances_of_other_pairs_Å": {"Sr–Cu": 3.18, "La–Cu": 3.22, "Sr–Ti": 3.28, "La–Ti": 3.3, "Sr–Sr": 3.5, "Sr–La": 3.57, "Cu–Cu": 3.65, "La–La": 3.67, "Cu–Ti": 3.82, "Ti–Ti": 3.88}, "lowest_mixture_of_other_formulas": [{"formula": "Sr3Ti2O7", "space_group": "I4/mmm", "share_of_atoms": 0.514, "formation_energy_eV_per_atom": -3.395, "structure_is_from": "the Materials Project"}, {"formula": "La2CuO4", "space_group": "I4/mmm", "share_of_atoms": 0.2, "formation_energy_eV_per_atom": -2.874, "structure_is_from": "the Materials Project"}, {"formula": "LaCu2O4", "space_group": "C2/c", "share_of_atoms": 0.1, "formation_energy_eV_per_atom": -1.852, "structure_is_from": "the Materials Project"}, {"formula": "SrLaCuO4", "space_group": "I4mm", "share_of_atoms": 0.1, "formation_energy_eV_per_atom": -2.497, "structure_is_from": "the Materials Project"}, {"formula": "Sr2CuO3", "space_group": "Immm", "share_of_atoms": 0.086, "formation_energy_eV_per_atom": -2.317, "structure_is_from": "the Materials Project"}], "energy_above_that_mixture_meV_per_atom": 15}, "notes_on_the_results": {"notes": ["DFT reaches this structure both by itself and after a learned potential has taken the relaxation's first steps. No distortion of lower symmetry was looked for, except any that an order of spins or orbitals brings, so the crystal may be unstable against one.", "The crystal's relaxation began in space group P1 with 35 atoms in the primitive cell, and ended within 0.03 Å of the higher symmetry of space group Cm.", "Through its 9 to 12 O, each Sr shares faces with 3 to 5 Sr, 1 to 2 La, 0 to 2 Cu and 2 to 6 Ti, edges with 0 to 2 Sr, 0 to 4 La and 0 to 4 Cu, and corners with 4 to 8 Sr, 2 to 4 La, 0 to 1 Cu and 0 to 1 Ti. Through its 9 O, La1 shares faces with 3 Sr, 2 La and 4 Ti, edges with 2 Sr and 2 La, and corners with 8 Sr and 1 Cu. Through its 9 O, La2 shares faces with 2 Sr, 3 La, 2 Cu and 2 Ti, edges with 4 Sr, and corners with 6 Sr, 2 La and 1 Cu. Through its 9 O, La3 shares faces with 2 Sr, 3 La and 4 Cu, edges with 2 Sr and 2 La, and corners with 6 Sr, 2 La and 1 Ti. Through its 6 O, Cu1 shares faces with 6 Sr and 2 La, and corners with 1 La, 3 Cu (Cu–O–Cu 177 to 178°) and 2 Ti. Through its 5 O, Cu2 shares faces with 4 La, edges with 4 Sr, and corners with 1 Sr, 3 Cu (Cu–O–Cu 177 to 178°) and 1 Ti. Through its 5 O, Cu3 shares faces with 4 Sr, edges with 4 Sr, and corners with 1 La, 2 Cu (Cu–O–Cu 170°) and 2 Ti. Through its 6 O, Ti1 shares faces with 6 Sr and 2 La, and corners with 1 Sr, 2 Cu and 3 Ti (Ti–O–Ti 173 to 177°). Through its 6 O, Ti2 shares faces with 6 Sr and 2 La, and corners with 1 La, 2 Cu and 3 Ti (Ti–O–Ti 171 to 175°). Through its 6 O, Ti3 shares faces with 6 Sr and 2 La, and corners with 1 Sr, 1 Cu and 4 Ti (Ti–O–Ti 173 to 175°).", "The formation energy is relative to fcc Sr (ferromagnetic in r²SCAN, unlike the real metal; the moments lower that metal by about 8 meV per Sr atom), double hcp La, fcc Cu, ω-Ti (lower in r²SCAN than its usual form) and O₂ molecules.", "Without a U, the gap in r²SCAN of a compound with moments on an open d shell can be several times too narrow."]}, "run_times": {"relaxation_and_ground_state": ["The learned potential PET-MAD, first guess at the structure, which DFT may not use (35 atoms): 22 s on 4 vCPUs (AMD EPYC).", "r²SCAN single point, 24 runs: from 19 s (35 atoms, 60 k-points, light settings) to 3.7 min (35 atoms, 240 k-points, spin-polarised) on 16 vCPUs (AMD EPYC), summing to 29 min.", "r²SCAN relaxation, 9 runs: from 79 s (35 atoms, 112 k-points, 7 steps) to 6.5 min (35 atoms, 112 k-points, spin-polarised, 11 steps) on 16 vCPUs (AMD EPYC), summing to 36 min.", "r²SCAN single point (35 atoms, 20 k-points, spin-polarised): 5.6 min on 16 vCPUs (AMD EPYC).", "r²SCAN single point with band energies, 2 runs (70 atoms, 60 k-points, spin-polarised): 6.4 min (bands at 52 k-points) and 8.8 min (bands at 118 k-points) on 16 vCPUs (AMD EPYC).", "Together these used 23 vCPU-hours."]}}